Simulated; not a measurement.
{"series": "Al(N(CH3)2)2(iPr-amd)* → Al(N(CH3)2)(iPr-amd)* + N(CH3)2* (iPr-amd is N,N'-diisopropylacetamidinate, C8H17N2), on the clean faces of conductors", "what_changes": "the face", "about": "These values are gathered from the members' own records, and the series may have further members that aren't given here. A pair of members is compared in the methods that have both. The methods disagree on it if two put it in opposite orders, each by more than any stated margin, and it's otherwise too close to tell if one is within that margin. Signs are counted likewise. A percentage is null where the mean size is within the margin. Agreement between methods doesn't show that they're right.", "quantities": [{"quantity": "the reaction's energy, in eV", "methods_and_checks": ["Plane-wave PAW DFT. rev-vdW-DF2 made the structures and vibrations, from starts that learned potentials proposed, and r²SCAN+rVV10, optB88-vdW and RPBE are single points on those structures. optB88-vdW is close kin to rev-vdW-DF2, so their agreement shows little, and RPBE has no dispersion, so it binds large fragments too weakly. A star marks what is adsorbed. Each fragment is alone in its cell on a clean face, where a film that grows is crowded and rough. Energies are electronic, with no zero-point energy unless they say so. Against 9 binding energies of H, O and small molecules on Ru, Rh and Ir, derived from measurements, the mean absolute error was 0.33 eV (29% of the mean size) in rev-vdW-DF2, 0.49 (43%) in r²SCAN+rVV10, 0.33 (29%) in optB88-vdW and 0.29 (25%) in RPBE. In rev-vdW-DF2, all of them were too strong. RPBE's error is mostly that of NH₃ and two alkanes, which it binds too weakly or not at all. In rev-vdW-DF2, 7 differences between them of over 0.2 eV (0.61 on average) were 25% off, and 100% had the right sign. So rev-vdW-DF2 missed our pass mark (0.2 eV and 25%, with differences under 50% off and 85% right in sign). Trends between faces are barely tested. No measured case had a halogen, a precursor or a large ligand, or was on Mo or a compound. In all 26 whole reactions that were checked against tabulated enthalpies (of metal halides, carbonyls and RuO₄), all four methods put the way from the gaseous precursor to the film too far uphill, by a mean 1.6 to 1.9 eV a molecule (47% to 57% of the mean size). Their spread doesn't show this error, and how it's shared among the steps is unknown."], "members": [{"member": "CoAl(110)", "rev-vdW-DF2": -0.83, "r²SCAN+rVV10": -1.07, "optB88-vdW": -0.73, "RPBE": -0.9}, {"member": "NiAl(100)", "rev-vdW-DF2": -0.57, "r²SCAN+rVV10": -0.54, "optB88-vdW": -0.58, "RPBE": -0.93}, {"member": "NiAl(110)", "rev-vdW-DF2": -0.27, "r²SCAN+rVV10": -0.29, "optB88-vdW": -0.23, "RPBE": -0.41}, {"member": "Ni₂Al₃(10-11)", "rev-vdW-DF2": -0.74, "r²SCAN+rVV10": -0.66, "optB88-vdW": -0.78, "RPBE": -0.56}, {"member": "η₂-CuAl(001)", "rev-vdW-DF2": -0.09, "r²SCAN+rVV10": 0.01, "optB88-vdW": -0.1, "RPBE": -0.28}, {"member": "θ-CuAl₂(001)", "rev-vdW-DF2": -0.14, "r²SCAN+rVV10": -0.18, "optB88-vdW": -0.1, "RPBE": -0.31}, {"member": "θ-CuAl₂(101)", "rev-vdW-DF2": -0.65, "r²SCAN+rVV10": -0.9, "optB88-vdW": -0.59, "RPBE": -0.83}], "agreement": {"margin": 0.05, "all methods but RPBE": {"on_each_member's_sign": {"agree": 6, "disagree": 0, "too_close_to_tell": 1}, "on_each_pair's_order": {"agree": 17, "disagree": 1, "too_close_to_tell": 3}}, "all methods": {"on_each_member's_sign": {"agree": 6, "disagree": 0, "too_close_to_tell": 1}, "on_each_pair's_order": {"agree": 15, "disagree": 3, "too_close_to_tell": 3}}, "r²SCAN+rVV10 against rev-vdW-DF2": {"on_each_member's_sign": {"agree": 6, "disagree": 0, "too_close_to_tell": 1}, "on_each_pair's_order": {"agree": 19, "disagree": 1, "too_close_to_tell": 1}, "mean_difference": -0.0486, "mean_absolute_difference_as_percent_of_the_mean_size": 23.1, "mean_absolute_difference_in_changes_between_members_as_percent_of_their_mean_size": 46.3}, "optB88-vdW against rev-vdW-DF2": {"on_each_member's_sign": {"agree": 7, "disagree": 0}, "on_each_pair's_order": {"agree": 18, "disagree": 0, "too_close_to_tell": 3}, "mean_difference": 0.0257, "mean_absolute_difference_as_percent_of_the_mean_size": 9.1, "mean_absolute_difference_in_changes_between_members_as_percent_of_their_mean_size": 16.1}, "RPBE against rev-vdW-DF2": {"on_each_member's_sign": {"agree": 7, "disagree": 0}, "on_each_pair's_order": {"agree": 16, "disagree": 3, "too_close_to_tell": 2}, "mean_difference": -0.133, "mean_absolute_difference_as_percent_of_the_mean_size": 39.2, "mean_absolute_difference_in_changes_between_members_as_percent_of_their_mean_size": 50.0}}}, {"quantity": "the barrier, as the rise from the reactants to the highest of them, the top and the products, in eV", "methods_and_checks": ["Plane-wave PAW DFT. rev-vdW-DF2 made the structures and vibrations, from starts that learned potentials proposed, and r²SCAN+rVV10, optB88-vdW and RPBE are single points on those structures. optB88-vdW is close kin to rev-vdW-DF2, so their agreement shows little, and RPBE has no dispersion, so it binds large fragments too weakly. A star marks what is adsorbed. Each fragment is alone in its cell on a clean face, where a film that grows is crowded and rough. Energies are electronic, with no zero-point energy unless they say so. Against 15 barriers of small molecules on Ru, Rh, Ir and NiAl, derived from measurements (three are those of functionals that match molecular beams, one of them RPBE), the mean absolute error was 0.41 eV (46% of the mean size) in rev-vdW-DF2, 0.50 (55%) in r²SCAN+rVV10, 0.35 (39%) in optB88-vdW and 0.16 (18%) in RPBE. On average rev-vdW-DF2 put the 7 from the gas 0.56 eV (77%) too low, the 5 splittings on the surface 0.29 eV (31%) too low and the 3 recombinations 0.28 eV (22%) too high. In rev-vdW-DF2, 29 differences between them of over 0.2 eV (0.87 on average) were 58% off, and 86% had the right sign. So rev-vdW-DF2 missed our pass mark (0.2 eV and 25%, with differences under 50% off and 85% right in sign). RPBE met it. Trends between faces are barely tested. No measured case had a halogen, a precursor or a large ligand, or was on Mo or a silicide. In all 26 whole reactions that were checked against tabulated enthalpies (of metal halides, carbonyls and RuO₄), all four methods put the way from the gaseous precursor to the film too far uphill, by a mean 1.6 to 1.9 eV a molecule (47% to 57% of the mean size). Their spread doesn't show this error, and how it's shared among the steps is unknown."], "members": [{"member": "CoAl(110)", "rev-vdW-DF2": 0.54, "r²SCAN+rVV10": 0.48, "optB88-vdW": 0.57, "RPBE": 0.55}, {"member": "NiAl(100)", "rev-vdW-DF2": 0.5, "r²SCAN+rVV10": 0.64, "optB88-vdW": 0.48, "RPBE": 0.0}, {"member": "NiAl(110)", "rev-vdW-DF2": 0.31, "r²SCAN+rVV10": 0.32, "optB88-vdW": 0.31, "RPBE": 0.41}, {"member": "Ni₂Al₃(10-11)", "rev-vdW-DF2": 0.42, "r²SCAN+rVV10": 0.49, "optB88-vdW": 0.4, "RPBE": 0.35}, {"member": "η₂-CuAl(001)", "rev-vdW-DF2": 0.43, "r²SCAN+rVV10": 0.52, "optB88-vdW": 0.41, "RPBE": 0.46}, {"member": "θ-CuAl₂(001)", "rev-vdW-DF2": 0.69, "r²SCAN+rVV10": 0.92, "optB88-vdW": 0.63, "RPBE": 0.52}, {"member": "θ-CuAl₂(101)", "rev-vdW-DF2": 0.21, "r²SCAN+rVV10": 0.1, "optB88-vdW": 0.22, "RPBE": 0.28}], "agreement": {"margin": 0.05, "all methods but RPBE": {"on_each_member's_sign": {"agree": 7, "disagree": 0}, "on_each_pair's_order": {"agree": 17, "disagree": 1, "too_close_to_tell": 3}}, "all methods": {"on_each_member's_sign": {"agree": 6, "disagree": 0, "too_close_to_tell": 1}, "on_each_pair's_order": {"agree": 10, "disagree": 6, "too_close_to_tell": 5}}, "r²SCAN+rVV10 against rev-vdW-DF2": {"on_each_member's_sign": {"agree": 7, "disagree": 0}, "on_each_pair's_order": {"agree": 17, "disagree": 0, "too_close_to_tell": 4}, "mean_difference": 0.0529, "mean_absolute_difference_as_percent_of_the_mean_size": 22.9, "mean_absolute_difference_in_changes_between_members_as_percent_of_their_mean_size": 75.8}, "optB88-vdW against rev-vdW-DF2": {"on_each_member's_sign": {"agree": 7, "disagree": 0}, "on_each_pair's_order": {"agree": 19, "disagree": 0, "too_close_to_tell": 2}, "mean_difference": -0.0114, "mean_absolute_difference_as_percent_of_the_mean_size": 5.2, "mean_absolute_difference_in_changes_between_members_as_percent_of_their_mean_size": 17.7}, "RPBE against rev-vdW-DF2": {"on_each_member's_sign": {"agree": 6, "disagree": 0, "too_close_to_tell": 1}, "on_each_pair's_order": {"agree": 12, "disagree": 5, "too_close_to_tell": 4}, "mean_difference": -0.0757, "mean_absolute_difference_as_percent_of_the_mean_size": 30.6, "mean_absolute_difference_in_changes_between_members_as_percent_of_their_mean_size": 120.2}}}]}